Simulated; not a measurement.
{"reaction": "[Pt(OH)₄(H₂O)₂] + C₆H₅N₃ ⇌ [Pt(C₆H₅N₃)(OH)₄(H₂O)] + H₂O", "what": "Exchange of hydroxide, oxide or water for C₆H₅N₃, to give Pt(IV) with 1 × benzotriazole, at a net charge of 0", "ligand": {"name": "benzotriazole", "as_a_neutral_molecule": "C₆H₅N₃", "SMILES_without_its_movable_protons,_and_with_its_donors_numbered": "c12ccccc1[n-:1][n:2][n:3]2"}, "about": "An equilibrium in water at 25 °C and infinite dilution, of the sort that decides what wet etches, cleans and polishes dissolve and keep in solution. A complex here has one central atom, and is given in its lowest form found, with whatever number of bound waters that has. Ions and ligands are crossed to fill series, so many of these species would really precipitate, polymerise or react further, or form too slowly to be seen, and none of that is considered.", "series": ["Exchange of hydroxide, oxide or water for C₆H₅N₃, to give M(IV) with 1 × benzotriazole, at a net charge of 0", "Exchange of hydroxide, oxide or water for L, with a charge of 0, to give Pt(IV) with 1 × L, at a net charge of 0", "Exchange of hydroxide, oxide or water for C₆H₅N₃, to give Pt(IV) with n × benzotriazole, at a net charge of 0", "Exchange of hydroxide, oxide or water for C₆H₅N₃, to give Pt(IV) with 1 × benzotriazole, at a net charge of q"], "method": {"solvent": "There are two models of the water, both inside a continuum. The fuller one gives each solute 12 explicit outer waters, beyond any that are bound to its centre. The other has no outer waters. The continuum has no hydrogen bonds, and hydrates small or highly charged ions too weakly, so without outer waters a reaction that neutralises charge is often too favourable by many powers of ten.", "structures": "The learned potential OrbMol-v2, with a cheap continuum and corrections from DFT, searched the number of bound waters, the donors, the protons' places, the shape and the conformation. The lowest forms were then relaxed in B3LYP-D4 by PySCF, in C-PCM water with SMD's radii, with def2-SVP on H to F, def2-TZVP on heavier atoms (less the main groups' f functions), and diffuse functions on N, chalcogens and halogens. They were ranked by their free energy in ωB97M-V, the main method, less 8 kJ/mol for each bound water, which is our estimate of its gain from outer waters. The lowest was given outer waters, as were any close second and any likely form with one or two more bound waters, which may last only among outer ones. The lowest of those was then taken, by that method and the potential's vibrations, or by DFT's own where those were in doubt. It's used in every method. The model with no outer waters uses the form from which that cluster was begun, which needn't be its own lowest. Except under its clusters, a species is described below as it is with no outer waters.", "outer_waters": "The learned potential searched about 250 arrangements of the outer waters on that form, and B3LYP-D4 relaxed the whole of the likeliest cluster in which the solute keeps its protons and ligands. Its vibrations are from one-sided differences of DFT's forces, less the potential's estimate of their anharmonic error. A solute X has the chemical potential of X(H₂O)₁₂, less that of (H₂O)₁₂ at a twelfth of the liquid's concentration. One minimum so stands for the liquid's many arrangements. Bound waters may come off as it relaxes, which leaves more than 12 outer ones, and those further ones are subtracted at water's own chemical potential. The solute's conformation isn't searched again among the waters, so it may keep an inner hydrogen bond that they would really open. A free ligand, or an ion with only water's ligands, usually has the mean of two or three independent searches. Any CCSD(T) value with outer waters is ωB97M-V's, plus what CCSD(T) changes in the reaction without them, in which each proton is for this counted as H₃O⁺ less H₂O. There is none if a species has another form among the waters.", "free_energies": "All methods share the terms for nuclear motion: a rigid rotor with B3LYP-D4's unscaled harmonic vibrations, from differences of its forces, with Grimme's free-rotor entropy for modes under about 100 cm⁻¹. Small imaginary wavenumbers, which waters' nearly free turns often give, count as real. The terms include the spin's multiplicity and the symmetry number, which for a complex and its clusters is that of its donors on the nearest ideal polyhedron, halved if it's chiral and its ligand isn't. A linear complex has the whole molecule's, if that is larger. Other forms, conformers and orbital degeneracy aren't counted. Solutes are at 1 mol/L, and water is the pure liquid.", "energies": "Final energies are single points by PySCF, in the def2-TZVPD basis with density fitting, in SMD's continuum of water at 25 °C, with SMD18's radii for Br and I and at least 2 Å for each metal. Elements past Kr have def2's scalar-relativistic core potentials, and there is no other relativity, no spin–orbit coupling and no counterpoise correction. The second continuum is C-PCM, with 1.2 times the van der Waals radii (1.32 Å for H, and at least 2.4 Å for metals) and no surface tensions. The values in a vacuum are on the same structures. There most ions with two or more negative charges don't bind their last electrons, which only the basis holds in.", "water": "With outer waters, a water molecule's chemical potential is the step from (H₂O)₁₂ to (H₂O)₁₃, by the means of about 16 searches of each. Without them, it's that of one molecule in the continuum, at 55.34 mol/L.", "properties": "Charges, spins and Wiberg's bond orders are of ωB97M-V's orbitals in SMD, in intrinsic atomic orbitals that are built on the free atoms' Hartree–Fock orbitals. The frontier levels are that calculation's too, where the lowest empty one is often a diffuse state, and the dipole is about the centre of mass.", "tests": "Of 464 species that were searched again with twice the starts, 13 came out over 14 kJ/mol lower with outer waters, which is 2.5 powers of ten in a constant, and 13 as much higher. The largest fall was 25 kJ/mol. Of 925 searches of outer waters on ions that had several, 1 ended over 25 kJ/mol above their middle one, or the lower of two. Such a stray is left out, but wouldn't be noticed in a complex with a ligand, which nearly always has only one. In 189 reactions with no outer waters, ωB97M-V/def2-QZVPPD was 2.9 kJ/mol from the main method on average (4.2% of their free energies' mean size). In 189 reactions with no outer waters, ωB97M-V by Psi4 was 0.9 kJ/mol from the main method on average (1.3% of their free energies' mean size).", "runs": "The runs below include those on rival forms, whose warnings needn't apply to the forms that are used."}, "results": [{"model": "with 12 outer waters", "equation": "[Pt(OH)₄(H₂O)₂] + C₆H₅N₃ ⇌ [Pt(C₆H₅N₃)(OH)₄(H₂O)] + H₂O", "known_error": "We found too few measured constants of this sort to check it. As a rough guide, this is the check of our binding constants. Against 553 binding constants that were measured, or follow from measured constants, ωB97M-V's values with 12 outer waters were 2.5 powers of ten off on average (50% of their mean size), with a mean error of +1.8.", "scatter": "Independent searches of one solute's outer waters scatter by about 6 kJ/mol, which here is a standard deviation of about 1.3 in the value.", "log₁₀ K of exchange": {"ωB97M-V": 7.4, "PBE0-D3(BJ)": 7.4, "r²SCAN-D4": 7.3}, "agreement": "The 3 methods agree in sign, and span 0.1, or 1% of ωB97M-V's value. They share the structures and the model of the water, whose errors aren't in that spread."}, {"model": "with no outer waters", "equation": "[Pt(OH)₄(H₂O)₂] + C₆H₅N₃ ⇌ [Pt(C₆H₅N₃)(OH)₄(H₂O)] + H₂O", "known_error": "We found too few measured constants of this sort to check it. As a rough guide, this is the check of our binding constants. Against 553 binding constants that were measured, or follow from measured constants, ωB97M-V's values with no outer waters were 9.3 powers of ten off on average (185% of their mean size), with a mean error of +9.3.", "log₁₀ K of exchange": {"ωB97M-V": 6.7, "PBE0-D3(BJ)": 7.4, "r²SCAN-D4": 7.2, "LC-ωPBE-D3(BJ)": 8.0}, "agreement": "The 4 methods agree in sign, and span 1.3, or 19% of ωB97M-V's value. They share the structures and the model of the water, whose errors aren't in that spread.", "in_another_continuum": {"ωB97M-V in C-PCM": 7.5}}], "free_energy's_parts_kJ_per_mol": {"ωB97M-V energy in a vacuum": -63.1, "ωB97M-V SMD solvation": 3.1, "B3LYP-D4 nuclear motion, with spin and symmetry": 21.9, "total with no outer waters": -38.1, "ωB97M-V change to the model with outer waters": -4.2, "total with 12 outer waters": -42.3}, "species": [{"species": "[Pt(OH)₄(H₂O)₂]", "spin": "singlet", "spins_tried": ["singlet"], "coordination_number": 6, "shape": "octahedral", "opposite_each_other": ["H₂O and OH", "H₂O and OH", "OH and OH"], "bonds_to_the_centre": [{"donor": "OH", "B3LYP-D4_lengths_Å": [1.96, 1.961, 2.013, 2.013], "ωB97M-V_bond_orders": [0.61, 0.61, 0.46, 0.46]}, {"donor": "H₂O", "B3LYP-D4_lengths_Å": [2.11, 2.11], "ωB97M-V_bond_orders": [0.27, 0.27]}], "ωB97M-V_charges_e": {"Pt": 1.73, "H₂O, on average": 0.2, "OH, on average": -0.53}, "most_positive_proton": {"on": "O", "ωB97M-V_charge_e": 0.446, "B3LYP-D4_bond_length_Å": 0.976}, "ωB97M-V_levels_eV": {"highest filled": -9.927, "lowest empty": 0.267}, "ωB97M-V_dipole_D": 5.08, "ωB97M-V_SMD_solvation_energy_kJ_per_mol": -150.3, "B3LYP-D4_zero_point_energy_kJ_per_mol": 275.7, "symmetry_number": 2, "searched": {"relaxations by the learned potential": 264, "constitutions ranked by DFT": 6, "forms that DFT began to relax": 5}, "its_clusters_with_outer_waters": [{"hydrogen_bonds_given_to_the_outer_waters": 7, "hydrogen_bonds_taken_from_them": 9, "ωB97M-V_charge_on_them_e": -0.14, "B3LYP-D4_bonds_to_the_centre_Å": {"OH": [1.979, 1.993, 2.022, 2.022], "H₂O": [2.074, 2.089]}, "ωB97M-V_chemical_potential_less_that_with_no_outer_waters_kJ_per_mol": -37.2}, {"hydrogen_bonds_given_to_the_outer_waters": 7, "hydrogen_bonds_taken_from_them": 8, "ωB97M-V_charge_on_them_e": -0.11, "B3LYP-D4_bonds_to_the_centre_Å": {"OH": [1.987, 1.99, 2.021, 2.023], "H₂O": [2.07, 2.08]}, "ωB97M-V_chemical_potential_less_that_with_no_outer_waters_kJ_per_mol": -41.6}, {"hydrogen_bonds_given_to_the_outer_waters": 5, "hydrogen_bonds_taken_from_them": 8, "ωB97M-V_charge_on_them_e": -0.11, "B3LYP-D4_bonds_to_the_centre_Å": {"OH": [1.981, 1.986, 2.012, 2.028], "H₂O": [2.068, 2.076]}, "ωB97M-V_chemical_potential_less_that_with_no_outer_waters_kJ_per_mol": -37.9}]}, {"species": "C₆H₅N₃", "spin": "singlet", "the_ligands'_movable_protons_are_on": {"ring N (like atom 1)": 1}, "most_positive_proton": {"on": "N", "ωB97M-V_charge_e": 0.377, "B3LYP-D4_bond_length_Å": 1.019}, "ωB97M-V_most_negative_donor's_charge_e": -0.27, "ωB97M-V_levels_eV": {"highest filled": -8.981, "lowest empty": 0.652}, "ωB97M-V_dipole_D": 5.94, "ωB97M-V_SMD_solvation_energy_kJ_per_mol": -43.2, "B3LYP-D4_zero_point_energy_kJ_per_mol": 279.1, "symmetry_number": 1, "searched": {"relaxations by the learned potential": 176, "constitutions ranked by DFT": 2, "forms that DFT began to relax": 2}, "its_clusters_with_outer_waters": [{"hydrogen_bonds_given_to_the_outer_waters": 1, "hydrogen_bonds_taken_from_them": 2, "ωB97M-V_charge_on_them_e": -0.08, "ωB97M-V_chemical_potential_less_that_with_no_outer_waters_kJ_per_mol": 19.0}, {"hydrogen_bonds_given_to_the_outer_waters": 1, "hydrogen_bonds_taken_from_them": 2, "ωB97M-V_charge_on_them_e": -0.08, "ωB97M-V_chemical_potential_less_that_with_no_outer_waters_kJ_per_mol": 19.6}, {"hydrogen_bonds_given_to_the_outer_waters": 1, "hydrogen_bonds_taken_from_them": 2, "ωB97M-V_charge_on_them_e": -0.07, "ωB97M-V_chemical_potential_less_that_with_no_outer_waters_kJ_per_mol": 11.4}]}, {"species": "[Pt(C₆H₅N₃)(OH)₄(H₂O)]", "spin": "singlet", "spins_tried": ["singlet"], "coordination_number": 6, "shape": "octahedral", "opposite_each_other": ["H₂O and OH", "OH and OH", "OH and ring N (like atom 1) of C₆H₅N₃"], "bonds_to_the_centre": [{"donor": "ring N (like atom 1) of C₆H₅N₃", "B3LYP-D4_lengths_Å": [2.053], "ωB97M-V_bond_orders": [0.38]}, {"donor": "OH", "B3LYP-D4_lengths_Å": [1.964, 1.985, 2.016, 2.019], "ωB97M-V_bond_orders": [0.61, 0.51, 0.46, 0.46]}, {"donor": "H₂O", "B3LYP-D4_lengths_Å": [2.111], "ωB97M-V_bond_orders": [0.27]}], "ωB97M-V_charges_e": {"Pt": 1.71, "C₆H₅N₃": 0.29, "OH, on average": -0.55, "H₂O": 0.2}, "the_ligands'_movable_protons_are_on": {"ring N (like atom 1)": 1}, "most_positive_proton": {"on": "O", "ωB97M-V_charge_e": 0.448, "B3LYP-D4_bond_length_Å": 0.975}, "ωB97M-V_levels_eV": {"highest filled": -9.251, "lowest empty": 0.171}, "ωB97M-V_dipole_D": 10.07, "ωB97M-V_SMD_solvation_energy_kJ_per_mol": -159.6, "B3LYP-D4_zero_point_energy_kJ_per_mol": 495.2, "symmetry_number": 1, "searched": {"relaxations by the learned potential": 220, "constitutions ranked by DFT": 16, "forms that DFT began to relax": 9}, "other_forms": [{"form": "[Pt(C₆H₄N₃)(OH)₃(H₂O)₂]", "spin": "singlet", "shape": "octahedral", "donors": {"ring N (like atom 1) of C₆H₄N₃": 1, "OH": 3, "H₂O": 2}, "free_energy_above_it_with_no_outer_waters_kJ_per_mol": {"ωB97M-V": 4.7, "PBE0-D3(BJ)": 2.2, "r²SCAN-D4": 5.9, "LC-ωPBE-D3(BJ)": 8.4}}], "B3LYP-D4_harmonic_wavenumbers_cm⁻¹": "43 67 94 111 150 153 165 183 199 210 215 216 224 232 234 245 259 270 297 339 408 444 466 528 554 556 577 582 608 652 654 666 705 772 790 793 801 884 917 940 976 990 990 1015 1034 1043 1066 1130 1147 1200 1266 1311 1328 1374 1429 1432 1485 1544 1574 1648 1679 3196 3207 3224 3252 3568 3686 3737 3754 3762 3763 3767", "B3LYP-D4_atoms_Å": "Pt 0.000 0.000 0.000; C -0.297 -0.384 4.222; C 0.252 -0.480 5.511; C 1.635 -0.439 5.582; C 2.445 -0.307 4.420; C 1.902 -0.213 3.149; C 0.498 -0.254 3.065; N -0.385 -0.192 2.007; N -1.612 -0.272 2.431; N -1.577 -0.385 3.744; H -0.379 -0.580 6.395; H 2.122 -0.509 6.557; H 3.530 -0.280 4.539; H 2.521 -0.111 2.261; O 0.331 0.214 -1.945; O -1.519 1.460 -0.131; O 1.438 -1.335 0.087; O 1.288 1.504 0.397; O -1.316 -1.481 -0.373; H -2.453 -0.460 4.263; H 1.060 -0.392 -2.151; H -1.110 2.345 -0.175; H -2.033 1.361 -0.954; H 0.979 -2.184 -0.025; H 1.678 1.727 -0.463; H -1.292 -1.596 -1.337", "forms_compared_with_outer_waters": {"about": "Each is from its own search, and as DFT left it. Their free energies are by ωB97M-V and the learned potential's vibrations, and are unsure by about 10 kJ/mol. ", "forms": [{"form": "[Pt(C₆H₅N₃)(OH)₄(H₂O)]", "spin": "singlet", "shape": "octahedral", "donors": {"ring N (like atom 1) of C₆H₅N₃": 1, "OH": 4, "H₂O": 1}, "the_ligands'_movable_protons_are_on": {"ring N (like atom 1)": 1}, "free_energy_kJ_per_mol": 0}, {"form": "[Pt(C₆H₄N₃)(OH)₃(H₂O)₂]", "spin": "singlet", "shape": "octahedral", "donors": {"ring N (like atom 1) of C₆H₄N₃": 1, "OH": 3, "H₂O": 2}, "free_energy_kJ_per_mol": 1}]}, "its_clusters_with_outer_waters": [{"hydrogen_bonds_given_to_the_outer_waters": 7, "hydrogen_bonds_taken_from_them": 6, "ωB97M-V_charge_on_them_e": -0.11, "B3LYP-D4_bonds_to_the_centre_Å": {"ring N (like atom 1) of C₆H₅N₃": [2.03], "OH": [1.987, 2.013, 2.014, 2.031], "H₂O": [2.077]}, "ωB97M-V_chemical_potential_less_that_with_no_outer_waters_kJ_per_mol": -35.4}], "the_first_cluster's_B3LYP-D4_atoms_Å": "Pt 0.000 0.000 0.000; C 0.079 -0.439 4.201; C 0.719 -0.695 5.425; C 2.083 -0.928 5.359; C 2.791 -0.906 4.126; C 2.161 -0.655 2.918; C 0.775 -0.421 2.974; N -0.178 -0.149 2.017; N -1.350 -0.008 2.567; N -1.217 -0.171 3.863; H 0.167 -0.708 6.365; H 2.635 -1.133 6.279; H 3.867 -1.094 4.136; H 2.701 -0.639 1.974; O 0.119 0.155 -2.004; O -1.227 1.674 0.069; O 1.208 -1.577 -0.044; O 1.574 1.236 0.220; O -1.624 -1.211 -0.154; H -2.088 -0.126 4.454; H 0.952 -0.262 -2.294; H -0.662 2.481 -0.113; H -1.933 1.701 -0.663; H 0.698 -2.336 0.298; H 2.357 0.857 -0.233; H -1.768 -1.397 -1.101; O -2.188 -3.442 3.422; H -1.614 -3.049 4.097; H -1.648 -3.437 2.592; O -2.916 2.043 -1.862; H -2.227 2.198 -2.544; H -3.414 1.231 -2.128; O 0.556 3.527 -0.648; H 0.349 3.382 -1.594; H 1.129 2.747 -0.397; O -0.808 -3.394 1.069; H -0.999 -4.185 0.543; H -1.230 -2.629 0.575; O 3.973 0.424 -1.105; H 3.598 -0.334 -1.612; H 4.587 0.022 -0.473; O -4.419 -1.835 3.037; H -4.303 -1.377 2.172; H -3.629 -2.420 3.128; O -4.281 -0.316 -2.287; H -4.336 -0.473 -1.320; H -3.478 -0.805 -2.574; O -3.655 -0.215 5.074; H -4.053 -0.750 4.335; H -4.124 0.633 5.064; O -0.454 2.508 -3.101; H -0.147 2.546 -4.018; H -0.168 1.617 -2.749; O 2.490 -1.508 -2.333; H 2.017 -1.740 -1.484; H 2.680 -2.341 -2.789; O -4.069 -0.511 0.572; H -3.107 -0.708 0.370; H -4.085 0.431 0.800; O -1.816 -1.332 -3.076; H -1.040 -0.776 -2.780; H -1.447 -2.179 -3.364"}], "run_times": ["a search by a learned potential (OrbMol-v2, with a cheap continuum), with single points by B3LYP-D4 in C-PCM water in PySCF, 3 runs (3 to 15 atoms): 18 to 173 s each on 8 vCPUs (AMD EPYC).", "relaxation of the likeliest forms by B3LYP-D4 in C-PCM water, in PySCF, 2 runs (15 to 26 atoms): 292 to 1,234 s each on 8 vCPUs (AMD EPYC, Intel Xeon).", "a search by a learned potential (OrbMol-v2, with a cheap continuum), with single points and forces by B3LYP-D4 in C-PCM water in PySCF (15 atoms): 138 s on 8 vCPUs (AMD EPYC).", "relaxation of the likeliest forms by B3LYP-D4 in C-PCM water, in PySCF, 2 runs (3 to 14 atoms): 17 to 103 s each on 4 vCPUs (AMD EPYC).", "vibrations by B3LYP-D4 in C-PCM water, in PySCF, 2 runs (3 to 14 atoms): 5 to 401 s each on 4 vCPUs (AMD EPYC).", "def2-TZVPD single points in PySCF, in four functionals in SMD water, and in ωB97M-V also in C-PCM and a vacuum, 6 runs (3 to 15 atoms): 11 to 361 s each on 4 vCPUs (AMD EPYC).", "vibrations by B3LYP-D4 in C-PCM water, in PySCF, 3 runs (15 to 26 atoms): 176 to 1,267 s each on 16 vCPUs (AMD EPYC).", "a search of outer waters by a learned potential (OrbMol-v2, with a cheap continuum), 8 runs (50 to 62 atoms): 462 to 2,695 s each on 32 vCPUs (AMD EPYC, Intel Xeon).", "relaxation with outer waters by B3LYP-D4 in C-PCM water, in PySCF, 6 runs (50 to 51 atoms): 621 to 928 s each on 16 vCPUs (AMD EPYC, Intel Xeon).", "vibrations with outer waters by B3LYP-D4 in C-PCM water, in PySCF, 16 runs (50 to 62 atoms): 1,050 to 7,485 s each on 32 vCPUs (AMD EPYC, Intel Xeon).", "def2-TZVPD single points in PySCF, in three functionals in SMD water, 6 runs (50 to 51 atoms): 852 to 1,348 s each on 16 vCPUs (AMD EPYC, Intel Xeon).", "a search by a learned potential (OrbMol-v2, with a cheap continuum), with single points and forces by B3LYP-D4 in C-PCM water in PySCF (29 atoms): 974 s on 16 vCPUs (Intel Xeon).", "def2-TZVPD single points in PySCF, in four functionals in SMD water, and in ωB97M-V also in C-PCM and a vacuum, 4 runs (26 atoms): 653 to 1,093 s each on 8 vCPUs (AMD EPYC, Intel Xeon).", "relaxation with outer waters by B3LYP-D4 in C-PCM water, in PySCF, 2 runs (62 atoms): 1,082 to 2,271 s each on 32 vCPUs (AMD EPYC, Intel Xeon).", "def2-TZVPD single points in PySCF, in three functionals in SMD water, 2 runs (62 atoms): 1,590 to 1,922 s each on 32 vCPUs (AMD EPYC, Intel Xeon)."]}